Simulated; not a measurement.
{"formula": "InIrCl6", "space_group": "C2", "property": "refractive index and optical absorption", "method": {"name": "r²SCAN+rVV10 by independent particles, moved to HSE06's gap, without excitons, local fields, phonons or spin–orbit coupling", "program": "dft", "known_error": "In our tests on 54 crystals with direct gaps over 1.2 eV, it missed the refractive index measured below the gap by 3% on average, while Abbe numbers were about a quarter too high, and absorption near the edge was often only half the measured."}, "notes": ["Local fields would lower the index and the absorption most for light polarised perpendicular to its layers. In our tests on four layered semiconductors, that index less the one within the layers was 0.2 to 0.6 too high, so a large birefringence may be half the real one, and a small one many times too small or of the wrong sign. If p, d or f levels of Ir form a band edge, spin–orbit coupling mixes them, which can brighten a weak or forbidden transition, though not one that parity forbids.", "If this gap lies between the filled and the empty d levels of Ir, excitations within that shell can absorb light far below it.", "The onsets share the error of HSE06's gap. We have no test on such crystals, and in our tests on nine compounds of Pd, Pt or Ir without moments, none an oxide, fluoride or chloride, HSE06 missed the measured gap by 0.3 eV on average, either way.", "Coordinates of k are in the reciprocal axes of the conventional cell.", "The remaining notes are on the crystal's structure and ground state.", "In our tests on compounds of Rh, Ir, Pd, Pt or Au with oxygen or a halogen, the gap in r²SCAN+rVV10 was typically 30 to 50% narrower than HSE06's, which may itself be too wide."], "caution": "Some of these results are doubtful; see the notes after them.", "structure": {"cell": {"a": 6.257, "b": 10.801, "c": 6.09, "beta": 109.47}, "sites": [["In", "2a", 0, 0, 0], ["Ir", "2a", 0, 0.3334, 0], ["Cl", "4c", 0.2243, 0.1783, 0.2385], ["Cl", "4c", 0.2317, 0.3358, 0.7663], ["Cl", "4c", 0.2338, 0.4858, 0.2367]], "relaxed_in": "r²SCAN+rVV10", "starting_structure": "a calculated one from the Open Quantum Materials Database"}, "values": {"refractive_index_at_long_wavelengths": 1.99, "electronic_permittivity": 3.95, "refractive_index_at_589_nm": 2.04, "refractive_index_at_589_nm_by_polarisation": {"perpendicular to the ab plane": 1.97, "along a": 2.08, "along b": 2.08}, "birefringence_at_long_wavelengths": 0.089, "birefringence_at_589_nm": 0.106, "abbe_number": 24, "onset_of_direct_absorption_at_1_per_μm_eV": 3.96, "onset_above_band_gap_eV": 0.26, "onset_of_direct_absorption_at_10_per_μm_eV": 4.1, "direct_absorption_at_589_nm_per_μm": 0, "efficiency_of_an_ideal_solar_cell_0.5_μm_thick_by_direct_absorption_percent": 0.1}, "ground_state": {"method": "r²SCAN+rVV10", "program": "dft", "energy_above_hull_meV_per_atom": 0, "magnetic_order": "none"}, "notes_on_the_results": {"notes": ["Every transition is moved up by 1.21 eV, which makes the least direct gap 3.77 eV, as in HSE06. The band gap in HSE06 is 3.69 eV, and without phonons nothing is absorbed between the two.", "The transition across r²SCAN+rVV10's least direct gap, at the zone-boundary point k = (0, 1, 0.5), is forbidden or nearly so: its Kane energy 2|p|²/m is under 0.01 eV. The first transition at that point whose mean Kane energy is 1 eV or more lies 2.53 eV higher.", "The polarisations' onsets lie close together: their spread, from where one reaches 1 per μm to where all do, is 0.06 eV.", "Up to 11 eV, the mean ε₂, smoothed by 0.1 eV, has peaks of 2.7 at 4.7 eV, 4.6 at 6.4 eV, 5.5 at 7.6 eV and 4.7 at 10.5 eV.", "Spin–orbit coupling, which is left out, narrows the least direct gap by 0.08 eV, and may move the onsets by as much."]}, "run_times": {"this_property": ["HSE06 single point with band energies (8 atoms, 60 k-points, bands at 8 k-points): 12 s on 16 vCPUs (AMD EPYC).", "r²SCAN+rVV10 single point with independent-particle optics (8 atoms, 100 k-points, 78 bands, k·p interpolation between the k-points): 75 s on 4 vCPUs (Intel Xeon).", "r²SCAN+rVV10 single point with independent-particle optics (8 atoms, 100 k-points, 1 k-point for the optics, 22 empty bands): 51 s on 4 vCPUs (Intel Xeon).", "Together these used 12 vCPU-minutes."]}}